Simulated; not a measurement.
{"formula": "LaNiO2", "space_group": "P4/mmm", "property": "the elastic constants, and the bulk, shear and Young's moduli", "method": {"name": "small strains, starting from the crystal as relaxed in PBE+D3", "program": "our DFT code", "run_in": "PBE+D3", "as_run": ["Our DFT code strained the relaxed crystal, in PBE+D3."], "in_general": "The cell is strained slightly along each independent direction, its atoms are relaxed, and the elastic constants are read from the stresses, in the ground state's own method and magnetic order. The moduli are Hill's means for a dense polycrystal at 0 K. They say how a perfect crystal gives at first, and nothing of when it yields or breaks. Our DFT code, VASP or ABINIT gives the forces and stresses, and our own scripts fit the constants to them. Outside our DFT code they also relax the atoms, and they correct VASP's stress for its cutoff.", "caveats": ["The ground state's runs didn't search the filling of the open d or f shell, so a state of lower energy, perhaps with a gap, may have been missed."]}, "notes": ["Our DFT code strained the relaxed crystal, in PBE+D3."], "values": {"bulk_modulus_in_GPa": 155, "shear_modulus_in_GPa": 68, "Young's_modulus_in_GPa": 179}, "structure": {"cell": {"a": 3.934, "c": 3.35}, "sites": [["La", "1a", 0, 0, 0], ["Ni", "1d", 0.5, 0.5, 0.5], ["O", "2e", 0, 0.5, 0.5]], "relaxed_in": "PBE+D3", "starting_structure": "a calculated one from the Materials Project"}, "notes_on_the_results": {"notes": ["Elastic constants in GPa (atoms relaxed under strains of about 2%, x along a and y in the plane of a and b): C₁₁ = 305, C₁₂ = 130, C₁₃ = 75.2, C₃₃ = 247, C₄₄ = 45.4, C₆₆ = 79.0.", "A polycrystal, by Hill's mean: bulk modulus 155 GPa, shear modulus 68.3 GPa, Young's modulus 179 GPa, Poisson's ratio 0.31."]}, "run_times": {"this_calculation": ["Our DFT code, PBE+D3 relaxation in a fixed cell for the elastic constants, 5 runs (8 atoms, 2,880 k-points, spin-polarised, 1 step): 15 s to 2.8 min each on 16 vCPUs, summing to 6.7 min."]}}